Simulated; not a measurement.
{"formula": "CaMgAuIn", "space_group": "C2/m", "property": "relaxed structure and formation energy", "method": {"name": "r²SCAN", "program": "our DFT code", "known_error": "On alloys and other crystals with few anions or none in our tests, it missed measured formation enthalpies by 0.05 eV per atom and volumes by 1.5% on average. Its competing phases and elements may have used any of our builds. Put on one zero, their energies agreed within 0.13 meV per atom in nine of ten, but about one magnetic run in fifty ended in another state."}, "notes": ["A learned potential took the relaxation's first steps, and DFT finished it. No distortion of lower symmetry was looked for, except any that an order of spins or orbitals brings, so the crystal may be unstable against one.", "The values with spin–orbit coupling rest on a further run, with no atom moved. All the others leave it out. In our tests on six compounds, our DFT code and VASP differed by 0.01 eV per atom on average in the coupling's effect on the formation energy.", "The hull is built from a list of measured and predicted phases of these elements, in the same method. Most of those were relaxed by a learned potential and then loosely by DFT, which in a few left the potential's cell as it was.", "In our tests the cohesive energies of 22 transition metals missed by 0.4 eV per atom on average, and a compound carries its elements' errors in proportion.", "The states at the Fermi level are averaged over about 0.1 eV.", "Our list of phases has no other structure of this formula, so none was compared."], "structure": {"cell": {"a": 10.522, "b": 4.524, "c": 7.994, "beta": 91.19}, "sites": [["Ca", "4i", 0.0629, 0, 0.2552], ["Mg", "4i", 0.3455, 0, 0.0586], ["Au", "4i", 0.2251, 0, 0.7545], ["In", "4i", 0.3578, 0, 0.4451]], "relaxed_in": "r²SCAN", "before_relaxation": {"source": "a calculated one from the Open Quantum Materials Database", "space_group": "C2/m", "cell": {"a": 10.615, "b": 4.562, "c": 7.926, "beta": 90.57}, "sites": [["Ca", "4i", 0.0667, 0, 0.253], ["Mg", "4i", 0.3512, 0, 0.0564], ["Au", "4i", 0.2209, 0, 0.7575], ["In", "4i", 0.3605, 0, 0.4456]]}}, "values": {"formation_energy_eV_per_atom": -0.599, "energy_above_hull_meV_per_atom": 40, "cohesive_energy_eV_per_atom": 3.0, "band_gap_eV": 0.0, "states_at_fermi_level_per_eV_per_atom": 0.41, "unenhanced_sommerfeld_coefficient_mJ_per_K2_per_mol_of_atoms": 0.96, "density_g_per_cm3": 6.57, "volume_Å3_per_atom": 23.78, "magnetic_order": "none", "formation_energy_with_spin_orbit_eV_per_atom": -0.616, "band_gap_with_spin_orbit_eV": 0.0, "states_at_fermi_level_with_spin_orbit_per_eV_per_atom": 0.4, "dimensions_of_bonding": 3, "is_polar": false, "nearest_neighbours_Å": {"Mg–Au": 2.72, "Au–In": 2.87, "Ca–Au": 3.03}, "neighbours": {"Ca": "3 Au (1 at 3.03 and 2 at 3.18 Å), 5 In (2 at 3.39, 1 at 3.43 and 2 at 3.50 Å) and 5 Mg (1 at 3.39, 2 at 3.53 and 2 at 3.56 Å)", "Mg": "3 Au (1 at 2.72 and 2 at 2.82 Å), 1 In at 3.09 Å, 3 Mg (2 at 3.15 and 1 at 3.40 Å) and 5 Ca (1 at 3.39, 2 at 3.53 and 2 at 3.56 Å)", "Au": "3 Mg (1 at 2.72 and 2 at 2.82 Å), 3 In (1 at 2.87 and 2 at 2.89 Å) and 3 Ca (1 at 3.03 and 2 at 3.18 Å)", "In": "3 Au (1 at 2.87 and 2 at 2.89 Å), 1 Mg at 3.09 Å, 3 In (1 at 3.10 and 2 at 3.33 Å) and 5 Ca (2 at 3.39, 1 at 3.43 and 2 at 3.50 Å)"}, "lowest_mixture_of_other_formulas": [{"formula": "Ca2Mg12Au7", "space_group": "P-6", "share_of_atoms": 0.35, "formation_energy_eV_per_atom": -0.562, "structure_is_from": "Alexandria"}, {"formula": "CaIn2", "space_group": "P6_3/mmc", "share_of_atoms": 0.25, "formation_energy_eV_per_atom": -0.594, "structure_is_from": "the Materials Project"}, {"formula": "CaAuIn", "space_group": "Pnma", "share_of_atoms": 0.25, "formation_energy_eV_per_atom": -0.765, "structure_is_from": "the Materials Project"}, {"formula": "CaMgAu", "space_group": "Pnma", "share_of_atoms": 0.15, "formation_energy_eV_per_atom": -0.685, "structure_is_from": "OQMD"}], "energy_above_that_mixture_meV_per_atom": 40}, "notes_on_the_results": {"notes": ["The formation energy is relative to fcc Ca, hcp Mg, fcc Au and tetragonal In.", "No moments survive from a start with parallel spins."]}, "run_times": {"relaxation_and_ground_state": ["The learned potential PET-MAD, first guess at the structure, which DFT may not use (8 atoms): 12 s on 4 vCPUs (AMD EPYC).", "Our DFT code, r²SCAN single point, 2 runs (8 atoms): 7 s (200 k-points, light settings) and 14 s (60 k-points, spin-polarised) on 4 vCPUs (AMD EPYC).", "Our DFT code, r²SCAN single point, 2 runs (8 atoms): 11 s (480 k-points) and 13 s (200 k-points, spin-polarised, light settings) on 16 vCPUs (Intel Xeon).", "Our DFT code, r²SCAN relaxation (8 atoms, 240 k-points, 5 steps): 22 s on 16 vCPUs (Intel Xeon).", "Our DFT code, r²SCAN single point with band energies (8 atoms, 240 k-points, bands at 377 k-points): 25 s on 16 vCPUs (Intel Xeon).", "Our DFT code, r²SCAN single point with density of states (8 atoms, 108 k-points, 864-point k-mesh for the density of states): 9 s on 16 vCPUs (Intel Xeon).", "Our DFT code, r²SCAN+SOC single point with density of states (8 atoms, 108 k-points, 864-point k-mesh for the density of states): 44 s on 16 vCPUs (Intel Xeon).", "Together these used 35 vCPU-minutes."]}}